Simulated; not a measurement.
{"formula": "SrMn(PO4)2", "space_group": "P-3", "property": "refractive index and optical absorption", "method": {"name": "r²SCAN+U by independent particles, moved to HSE06's gap, without excitons, local fields, phonons or spin–orbit coupling", "program": "dft", "known_error": "We have no test on magnets, and in our tests on 54 other crystals with direct gaps over 1.2 eV, it missed the refractive index measured below the gap by 3% on average."}, "notes": ["In a magnet one shift for all transitions is crude, and those within an ion's own shell, which colour many such crystals, are missing.", "The onsets share the error of HSE06's gap. In our tests on 44 magnetic insulators of 3d metals, HSE06 missed the measured gap, mostly an edge of absorption, by 0.7 eV on average, and was usually too wide.", "Coordinates of k are in the reciprocal axes of the conventional cell.", "The remaining notes are on the crystal's structure and ground state.", "In our tests on oxides, the gap in r²SCAN with a U missed measured ones by 0.5 eV on average, and was about as often too wide as too narrow.", "r²SCAN+U can choose the wrong magnetic order, or give one to a crystal that really has none."], "caution": "The crystal's structure or ground state is in some doubt; see the notes after the results.", "values": {"refractive_index_at_long_wavelengths": 1.93, "electronic_permittivity": 3.74, "refractive_index_at_589_nm": 2.02, "refractive_index_at_589_nm_by_polarisation": {"across c": 2.0, "along c": 2.05}, "birefringence_at_long_wavelengths": 0.043, "birefringence_at_589_nm": 0.052, "abbe_number": 14, "onset_of_direct_absorption_at_1_per_μm_eV": 3.56, "onset_above_band_gap_eV": 0.07, "onset_of_direct_absorption_at_10_per_μm_eV": 3.59, "direct_absorption_at_589_nm_per_μm": 0, "efficiency_of_an_ideal_solar_cell_0.5_μm_thick_by_direct_absorption_percent": 1.0}, "structure": {"cell": {"a": 4.75, "c": 7.247}, "sites": [["Sr", "1a", 0, 0, 0], ["Mn", "1b", 0, 0, 0.5], ["P", "2d", "1/3", "2/3", 0.2756], ["O", "2d", "1/3", "2/3", 0.067], ["O", "6g", 0.0504, 0.3358, 0.3415]], "relaxed_in": "r²SCAN+U (U = 1.7 eV on Mn)", "starting_structure": "a calculated one from the Alexandria database"}, "ground_state": {"method": "r²SCAN+U", "program": "dft", "energy_above_hull_meV_per_atom": 16, "magnetic_order": "ferromagnetic", "kind_of_order_is_decided_in_this_method": false}, "notes_on_the_results": {"notes": ["Every transition is moved up by 1.14 eV, which makes the least direct gap 3.56 eV, as in HSE06. The band gap in HSE06 is 3.49 eV, and without phonons nothing is absorbed between the two.", "The transition across r²SCAN+U's least direct gap, at a point near k = (0.25, 0.32, 0.19), is weak: its Kane energy 2|p|²/m is 0.25 eV, as a mean over polarisations (0.37 across c and 0.00 along c). The first transition at that point whose mean Kane energy is 1 eV or more lies 1.87 eV higher. But absorption is strong just above that gap, so the transition across the least direct gap doesn't describe the edge.", "The polarisations' onsets lie close together: their spread, from where one reaches 1 per μm to where all do, is 0.01 eV.", "Up to 11 eV, the mean ε₂, smoothed by 0.1 eV, has peaks of 3.3 at 3.8 eV, 4.5 at 5.1 eV and 1.7 at 7.0 eV.", "The remaining notes are on the crystal's structure and ground state.", "The crystal lies 16 meV per atom above another structure of this formula, one from OQMD in space group C2/m.", "The magnetic order is undecided, since the lowest states are too close to rank with confidence."]}, "run_times": {"this_property": ["HSE06 single point with band energies (12 atoms, 48 k-points, bands at 6 k-points, spin-polarised): 25 s on 16 vCPUs (AMD EPYC).", "r²SCAN+U single point with independent-particle optics, 2 runs (12 atoms, 294 k-points, spin-polarised): 22 s (1 k-point for the optics, 27 empty bands) and 3.0 min (43 empty bands, k·p interpolation between the k-points) on 16 vCPUs (AMD EPYC).", "Together these used 60 vCPU-minutes."]}}